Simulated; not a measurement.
{"formula": "Sr2Pt4AuSi3", "space_group": "P-4m2", "property": "Bader charges", "method": {"name": "r²SCAN, with Bader's analysis of the density", "program": "our DFT code", "known_error": "In our tests on over 100 crystals, our DFT code's and VASP's mean charges of an element differed by 0.01 e in the median, and by about 0.3 e at most, in perchlorates, where our DFT code's match a calculation with all the electrons."}, "notes": ["Sites are numbered by element in the order of the structure's list, and are given only where an element's atoms differ by 0.05 e or more.", "A Bader charge is not an oxidation state: in a salt it's usually smaller, and in an alloy it also counts how the atoms share the space.", "Our own script averages the atoms' charges, and gives any maximum of the density on a bond between two like atoms of a non-metal or metalloid to those atoms.", "Electrons between the atoms, as in an electride, count as an atom's unless the density has a maximum there.", "The values leave out spin–orbit coupling."], "structure": {"cell": {"a": 4.391, "c": 9.948}, "sites": [["Sr", "2g", 0, 0.5, 0.2543], ["Pt", "1a", 0, 0, 0], ["Pt", "1b", 0.5, 0.5, 0], ["Pt", "2g", 0, 0.5, 0.6495], ["Au", "1c", 0.5, 0.5, 0.5], ["Si", "1d", 0, 0, 0.5], ["Si", "2g", 0, 0.5, 0.8845]], "relaxed_in": "r²SCAN", "starting_structure": "a calculated one from the Alexandria database"}, "values": {"mean_charges_e": {"Sr": 1.44, "Pt": -1.25, "Au": -0.4, "Si": 0.85}, "charges_of_unlike_sites_e": {"Si1": 0.29, "Si2": 1.12}, "mean_basin_volumes_Å3": {"Sr": 16.9, "Pt": 24.3, "Au": 20.8, "Si": 13.3}}, "ground_state": {"method": "r²SCAN", "program": "our DFT code", "energy_above_hull_meV_per_atom": 94, "magnetic_order": "none"}, "run_times": {"this_property": ["Our DFT code, r²SCAN single point with Bader charges (10 atoms, 486 k-points): 76 s on 4 vCPUs (Intel Xeon)."]}}